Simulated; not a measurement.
{"material": "amorphous Si₈₁Ca₁₉ oxide", "nominal_atomic_percent": {"Ca": 6.76, "O": 64.41, "Si": 28.83}, "how_its_cells_were_made": "The learned potential PET-MAD-S 1.6 cooled 6 melts of about 101 atoms (starting temperature 4100 to 4300 K) at 90 to 94 K/ps, with its pressure corrected to DFT's, to 45% of their starting temperature, and then to 300 K in a few ps. VASP, in r²SCAN+rVV10 without spin, then relaxed each glass's atoms and volume at 0 K. Springs kept the hot anions from pairing. So fast a quench leaves more disorder than a real glass has, and the composition may really crystallise or unmix.", "cell": "Number 1 of 6. One cell's values scatter about the glass's.", "atoms_in_the_cell": {"Ca": 7, "O": 65, "Si": 29}, "structure": {"method": "A learned potential's quench, last relaxed in r²SCAN+rVV10 by our DFT code.", "cubic_cell_side_angstrom": 11.318, "positions_angstrom": {"Ca": [[7.54, 2.65, 6.94], [8.84, 11.01, 5.17], [9.7, 9.04, 9.49], [3.9, 1.1, 0.62], [6.83, 2.09, 2.0], [8.44, 7.54, 5.38], [9.89, 5.53, 9.04]], "O": [[0.62, 1.88, 7.31], [0.03, 4.1, 5.79], [7.97, 2.12, 9.48], [4.73, 2.12, 2.55], [9.97, 3.74, 10.37], [0.62, 3.55, 2.37], [7.65, 1.77, 4.56], [0.3, 10.38, 4.99], [4.21, 8.54, 6.52], [3.19, 10.99, 6.22], [3.54, 2.91, 10.24], [9.67, 9.15, 6.33], [9.31, 2.45, 2.69], [6.48, 9.61, 7.15], [1.6, 0.25, 9.27], [9.59, 3.16, 7.46], [1.7, 4.64, 9.76], [3.07, 8.08, 1.48], [9.06, 11.2, 2.46], [6.76, 3.99, 1.09], [6.6, 10.64, 2.34], [11.11, 7.47, 8.79], [9.49, 5.92, 6.7], [2.52, 10.38, 0.06], [5.14, 8.12, 11.24], [3.76, 4.46, 8.12], [10.19, 6.97, 1.74], [6.51, 7.13, 6.23], [2.02, 8.91, 9.21], [5.01, 6.03, 1.49], [8.19, 9.22, 3.87], [1.21, 6.04, 2.77], [1.03, 8.63, 6.78], [2.96, 4.01, 3.47], [7.61, 6.48, 1.42], [10.2, 1.83, 5.2], [2.3, 1.57, 2.7], [10.26, 6.03, 4.21], [2.53, 4.6, 0.93], [5.69, 2.71, 8.81], [11.05, 10.77, 7.64], [1.56, 2.34, 0.25], [3.67, 2.0, 5.04], [4.01, 10.49, 2.05], [9.08, 7.2, 10.6], [3.73, 6.31, 9.98], [9.07, 1.47, 0.32], [4.96, 10.14, 4.5], [8.47, 8.95, 1.17], [6.27, 5.87, 10.51], [6.23, 0.15, 9.03], [2.11, 6.55, 7.91], [2.58, 9.06, 4.5], [5.55, 7.7, 8.65], [8.0, 0.44, 7.08], [3.46, 1.9, 7.69], [11.29, 9.91, 10.63], [5.95, 1.41, 11.27], [5.39, 8.35, 2.6], [10.46, 1.23, 9.46], [11.28, 0.97, 1.77], [0.14, 8.19, 3.72], [8.86, 4.06, 4.87], [5.53, 0.81, 6.57], [1.42, 10.01, 2.44]], "Si": [[1.87, 4.62, 2.43], [6.48, 1.58, 9.79], [8.09, 9.87, 2.43], [1.11, 9.44, 3.93], [0.29, 0.75, 8.45], [3.5, 2.45, 3.49], [6.57, 11.18, 7.46], [11.1, 6.77, 3.04], [1.44, 10.14, 10.12], [1.07, 2.11, 1.81], [2.68, 9.66, 1.51], [5.7, 8.15, 7.1], [11.17, 9.67, 6.44], [6.46, 5.48, 0.81], [1.21, 7.88, 8.22], [4.1, 2.99, 8.68], [8.85, 7.35, 0.85], [3.72, 9.64, 5.47], [5.21, 7.0, 10.04], [10.04, 5.05, 5.5], [9.7, 1.17, 1.75], [2.26, 3.69, 10.95], [3.94, 1.1, 6.36], [4.64, 7.59, 1.38], [9.0, 2.55, 4.29], [9.44, 2.27, 10.2], [10.79, 2.72, 6.52], [2.82, 5.54, 8.91], [5.27, 9.92, 2.93]]}}, "density": {"method": "The volume that VASP's r²SCAN+rVV10 gave after the learned potential's quench.", "known_error": "It was 4% from the measured density (root mean square) in 45 oxide glasses and dense films.", "g_per_cm3": 2.45}, "thermal_conductivity": {"method": "Calculated by the harmonic theory of Allen and Feldman, in r²SCAN+rVV10 without spin, by our plane-wave PAW DFT code. That relaxed the cell's atoms again at its volume, to 0.003 eV/Å, and found its force constants by perturbation theory, at 500 eV and Γ. They were interpolated to 4×4×4 wavevectors, with the long-ranged forces of the Born charges. A mode's diffusivity sums its couplings to the others by the heat flux, and we gave that sum's delta function a Gaussian's standard deviation of 1.4 meV, which is four spacings of the lower half of the modes. The modes have Bose–Einstein statistics, and the structure is frozen at every temperature. Anharmonicity, the long free paths of sound waves, any electrons' heat and a film's interfaces are left out.", "known_error": "It usually reads low, and it failed its check on films. For about 55 bulk oxide glasses at room temperature, it gave a median 0.8 of the measured value, and 0.65 to 1.1 for eight in ten. About a quarter of those were measured as diffusivities, which we multiplied by our own heat capacities. For 19 oxide and nitride films the median was 0.8 too, but that range was 0.5 to 1.6, and it predicted the changes between one laboratory's films no better than assuming none. In–Zn and In–Ga–Zn oxides read 0.45 to 0.75, and no oxide of Hf or Zr could be checked. Other temperatures are nearly unchecked, and the cold values can be much lower still, as Si₃N₄'s was at 100 K.", "at_300_k_w_per_m_k": 0.804, "along_x_y_and_z_at_300_k_w_per_m_k": [0.696, 0.775, 0.941], "by_temperature_w_per_m_k": {"100 K": 0.417, "150 K": 0.566, "200 K": 0.67, "250 K": 0.746, "300 K": 0.804, "400 K": 0.885, "500 K": 0.937, "600 K": 0.972}}, "dielectric_response": {"method": "Perturbation theory in r²SCAN+rVV10 by our DFT code, on a shifted 2×2×2 mesh, with the ions' part from the harmonic modes at Γ. One soft mode can dominate that part in a cell.", "known_error": "These weren't themselves checked against measurements. In 356 oxide cells both constants were a median 2% above those of a method in VASP, whose static constant erred by about 25% against measured oxides. That one was 1.6 to 1.8 times too high for five of nine films with much La or Zr, and only 0.4 to 0.6 of the four highest measured constants, those of Nb₂O₅, SrTa₂O₆, LaLuO₃ and a bismuth borate.", "electronic_dielectric_constant": 2.34, "static_dielectric_constant": 5.22, "mean_born_charges_e": {"Ca": 2.31, "O": -1.65, "Si": 3.13}}, "run_times": ["r²SCAN+rVV10 relaxation, perturbation theory with a field and Allen–Feldman sums in our DFT code (101 atoms): 437 s on 16 vCPUs (AMD EPYC)."]}